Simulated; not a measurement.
{"formula": "HgNpCl5", "space_group": "P-1", "property": "refractive index and optical absorption", "method": {"name": "r²SCAN+rVV10 by independent particles, moved to HSE06's gap, without excitons, local fields, phonons or spin–orbit coupling", "program": "dft", "known_error": "We have no test on magnets, and in our tests on 54 other crystals with direct gaps over 1.2 eV, it missed the refractive index measured below the gap by 3% on average."}, "notes": ["In a magnet one shift for all transitions is crude, and those within an ion's own shell, which colour many such crystals, are missing. Local fields would lower the index and the absorption most for light polarised perpendicular to its layers. In our tests on four layered semiconductors, that index less the one within the layers was 0.2 to 0.6 too high, so a large birefringence may be half the real one, and a small one many times too small or of the wrong sign. With Np, spin–orbit coupling could lower the edge by anything from almost nothing to about 1.2 eV, and no value from this spectrum is corrected for that. If p, d or f levels of Hg and Np form a band edge, spin–orbit coupling mixes them, which can brighten a weak or forbidden transition, though not one that parity forbids, and can shrink the spread between polarisations. r²SCAN+rVV10 misplaces the f levels of Np, so the transitions from or to them are unreliable.", "Spin–orbit coupling, which is left out, splits a partly filled f shell, and may change the gap and this spectrum markedly.", "The onsets share the error of HSE06's gap. We have no test on such magnets, and in our tests on four magnetic dioxides of actinides HSE06 missed the measured gap by 0.3 eV on average.", "The remaining notes are on the crystal's structure and ground state.", "A partly filled 5f shell has several states in r²SCAN, and a calculation can end in one that is up to 0.1 eV per atom above the lowest, with another gap and another ranking of the magnetic orders.", "The ground state's moments on neptunium are the spins alone, without the orbital moments that spin–orbit coupling brings. The real moments on neptunium, and their order, may be quite different, or they may vanish.", "r²SCAN puts the filled 5f levels of neptunium too high and the empty ones too low, so the real gap may be much wider than r²SCAN's, as it was by 1.5 to 2 eV in our tests of three dioxides.", "r²SCAN+rVV10 can choose the wrong magnetic order, or give one to a crystal that really has none."], "caution": "The crystal's structure or ground state is in some doubt; see the notes after the results.", "structure": {"cell": {"a": 6.281, "b": 8.07, "c": 9.212, "alpha": 67.65, "beta": 79.26, "gamma": 76.22}, "sites": [["Hg", "2i", 0.4329, 0.3849, 0.1316], ["Np", "1a", 0, 0, 0], ["Np", "1g", 0, 0.5, 0.5], ["Cl", "2i", 0.0488, 0.2627, 0.0733], ["Cl", "2i", 0.1886, 0.7563, 0.261], ["Cl", "2i", 0.2649, 0.5007, 0.6727], ["Cl", "2i", 0.2857, 0.2405, 0.4161], ["Cl", "2i", 0.3796, 0.9887, 0.8362]], "relaxed_in": "r²SCAN+rVV10", "starting_structure": "a calculated one from the Alexandria database"}, "values": {"refractive_index_at_long_wavelengths": 1.94, "electronic_permittivity": 3.76, "refractive_index_at_589_nm": 2.01, "refractive_index_at_589_nm_by_polarisation": {"at 42° from a": 1.94, "at 32° from b": 2.01, "at 45° from c": 2.08}, "birefringence_at_long_wavelengths": 0.121, "birefringence_at_589_nm": 0.148, "abbe_number": 16, "onset_of_direct_absorption_at_1_per_μm_eV": 2.96, "onset_above_band_gap_eV": 0.26, "onset_of_direct_absorption_at_10_per_μm_eV": 4.17, "direct_absorption_at_589_nm_per_μm": 0, "efficiency_of_an_ideal_solar_cell_0.5_μm_thick_by_direct_absorption_percent": 5.2}, "ground_state": {"method": "r²SCAN+rVV10", "program": "dft", "energy_above_hull_meV_per_atom": 72, "magnetic_order": "ferromagnetic", "kind_of_order_is_decided_in_this_method": false}, "notes_on_the_results": {"notes": ["Every transition is moved up by 1.31 eV, which makes the least direct gap 2.75 eV, as in HSE06. The band gap in HSE06 is 2.69 eV, and without phonons nothing is absorbed between the two.", "The transition across r²SCAN+rVV10's least direct gap, at Γ, is forbidden or nearly so: its Kane energy 2|p|²/m is under 0.01 eV. The first transition at that point whose mean Kane energy is 1 eV or more lies 2.67 eV higher.", "Some polarisation reaches 1 per μm at 2.90 eV, and at 3.00 eV all of them do, a spread of 0.10 eV. The first polarisation lies at 27° from c and the last at 54° from c, 64° apart.", "Up to 10 eV, the mean ε₂, smoothed by 0.1 eV, has peaks of 2.7 at 5.0 eV, 3.9 at 6.2 eV and 3.9 at 8.1 eV.", "Sunlight (AM1.5G) offers 4.1 mA/cm² above the band gap of 2.69 eV, of which a film 500 nm thick on a mirror, with no reflection at its front, absorbs 2.4 by direct transitions. With only the radiative loss of a perfect absorber with that gap, a film's efficiency would be 5.2%.", "The remaining notes are on the crystal's structure and ground state.", "The crystal's relaxation moved far from the starting structure.", "The magnetic order is undecided, since the lowest states are too close to rank with confidence."]}, "run_times": {"this_property": ["HSE06 single point with band energies, 2 runs (14 atoms, 24 k-points, bands at 5 k-points, spin-polarised): 11 to 18 min each on 16 vCPUs (Intel Xeon).", "PBEsol+U single point, 2 runs (14 atoms, 8 k-points, spin-polarised): 12 s to 3.0 min each on 4 vCPUs.", "PBEsol+U search for the lowest filling of the orbitals (14 atoms, 8 k-points, spin-polarised, light settings): 5.1 min on 4 vCPUs (Intel Xeon).", "r²SCAN+rVV10 single point with independent-particle optics, 2 runs (14 atoms, 96 k-points, spin-polarised): 3.8 min (1 k-point for the optics, 47 empty bands) and 17 min (98 empty bands, k·p interpolation between the k-points) on 16 vCPUs (Intel Xeon).", "Together these used 14 vCPU-hours."]}}